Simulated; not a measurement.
{"formula": "LaAg2Zn", "space_group": "Fm-3m", "property": "orbital make-up of the electronic states", "method": {"name": "r²SCAN, with Löwdin's projections of the states", "program": "our DFT code", "known_error": "In our tests on 61 crystals, our DFT code and VASP agreed within 0.05 eV on a centre and 1 point on a share nine times in ten, but another choice of orbitals often changes a share by 10 to 60% of itself, and typically moves a centre by 0.1 eV, or by 0.3 for an early metal's d and 0.7 for a metal's p."}, "notes": ["Our DFT code projects the states on free atoms' orbitals, made orthogonal by Löwdin's method, and our own script averages over energy, so counts and shares are approximate.", "A shell's centre is the mean energy of the middle 80% of its filled states, over all its element's atoms, and its marks are the means around their 10% and 90% points. Its count includes its share of the bonds, so a formally empty shell has one too.", "In our tests against measurement (in arXiv:1505.05245 and arXiv:2007.11150), r²SCAN put the d states of Zn and Cd 1.6 to 3.2 eV too high.", "Energies are from the Fermi level, and states are counted down to −12 eV, or −17 for La 5d and Zn 3d. A shell may have gaps between its marks, so its centre is a mean and needn't be a level. Weight in a distant band can pull a mark far out, and the centre too.", "Densities of states are of both spins, and are converged to about 5%, except beside narrow peaks and in dips. Those at the Fermi level are averaged over about 0.1 eV, so beside a steep edge they take in its tail.", "The rest of the states lies in shells that aren't named, such as most elements' outer s, or in no orbital, as between the atoms. Most metals' empty p shells aren't projected on, so their neighbours' counts and shares take in part of that weight.", "The d shell of La is wide enough to take in part of the neighbours' states, so its weight in the filled states and at the Fermi level can be too high.", "The f shell of La is empty in the free atom, so its count is mixed in from other states, and its weight in the filled states and at the Fermi level depends much on the projection."], "values": {"filled_shells": {"La 5d": {"electrons_per_atom": 2.8, "centre_eV": -2.03, "lower_mark_eV": -5.5, "upper_mark_eV": -0.1}, "La 4f": {"electrons_per_atom": 0.2, "centre_eV": -2.46, "lower_mark_eV": -5.5, "upper_mark_eV": -0.1}, "Ag 4d": {"electrons_per_atom": 9.7, "centre_eV": -5.0, "lower_mark_eV": -5.6, "upper_mark_eV": -4.5}, "Zn 3d": {"electrons_per_atom": 10.0, "centre_eV": -7.13, "lower_mark_eV": -7.2, "upper_mark_eV": -7.1}}, "states_at_the_fermi_level_per_eV_per_atom": 1.11, "mean_states_per_eV_per_atom_in_ranges_from_the_fermi_level": {"−1.5 to 0 eV": 0.44, "−0.3 to 0 eV": 0.79, "0 to 0.3 eV": 0.73, "0 to 1.5 eV": 0.45}, "shares_at_the_fermi_level_percent": {"La 5d": 59, "Ag 4d": 4, "La 4f": 3, "the rest": 33}, "states_at_the_fermi_level_per_eV_per_atom_of_its_element": {"La 5d": 2.62, "La 4f": 0.15, "Ag 4d": 0.097, "Zn 3d": 0.007}}, "structure": {"cell": {"a": 7.069}, "sites": [["La", "4a", 0, 0, 0], ["Ag", "8c", 0.25, 0.25, 0.25], ["Zn", "4b", 0.5, 0.5, 0.5]], "relaxed_in": "r²SCAN", "starting_structure": "a guess, made by putting other elements into a known structure and scaling its cell"}, "ground_state": {"method": "r²SCAN", "program": "our DFT code", "energy_above_hull_meV_per_atom": 146, "magnetic_order": "none"}, "notes_on_the_results": {"notes": ["Within 1.5 eV of the Fermi level the density of states, per eV and atom and averaged over about 0.1 eV, is highest (1.14) at −0.05 eV. It stays above half of that from −0.18 to +0.23 eV. Within 1.5 eV of the Fermi level it is lowest (0.25) at +0.75 eV."]}, "run_times": {"this_property": ["Our DFT code, r²SCAN single point with density of states (4 atoms, 9×9×9 k-mesh, 16×16×16 k-mesh for the density of states): 10 s on 4 vCPUs (AMD EPYC)."]}}